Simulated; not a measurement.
{"formula": "La3SbN2", "space_group": "Pmmn", "property": "surface energy and band edges", "of": {"face": "(0 0 1)", "termination": "Sb, with 2 La at 0.31 Å beneath it as cut"}, "method": {"name": "r²SCAN on a slab, with HSE06 for the band edges that are marked so", "program": "dft", "known_error": "In our tests on ten faces, ionisation energies were on average 0.4 eV off in HSE06 and 0.8 in r²SCAN, and up to 1.1 and 1.7 too low (MgO), and seven faces' affinities 0.3 and 0.4 eV off on average, and up to 0.9 and 1.2; the surface energy is untested."}, "notes": ["The band edges given are the crystal's own.", "The surface stress is rough: in our test on one face of a metal, it went from 0.8 to 1.9 N/m with the mesh and the thickness.", "The cut breaks 7.2 La–N (3.06 Å) and 7.2 La–Sb (3.33 Å) bonds per nm², besides 14.5 La–La (3.51 to 3.99 Å) contacts, for the two new faces together.", "The slab is bare and stoichiometric. A learned potential (PET-OMat) chose its cut and starting positions, from which r²SCAN relaxed it, with its middle held. A reconstruction may have been missed.", "The values leave out spin–orbit coupling."], "caution": "Some of these results are doubtful; see the notes after them.", "values": {"surface_energy_J_per_m2": 0.73, "ionisation_energy_eV": 2.7, "electron_affinity_eV": 2.57, "ionisation_energy_hse06_eV": 2.74, "electron_affinity_hse06_eV": 2.52, "work_function_eV": 2.58, "gap_at_face_eV": 0.0, "tensile_surface_stress_averaged_over_directions_N_per_m": 0.9, "outer_atoms_move_out_from_slab_middle_A": {"Sb": -0.25}}, "structure": {"origin_choice": 2, "cell": {"a": 4.385, "b": 12.608, "c": 5.341}, "sites": [["La", "2a", 0.25, 0.25, 0.2226], ["La", "4e", 0.25, 0.0258, 0.7498], ["Sb", "2b", 0.25, 0.75, 0.3077], ["N", "4e", 0.25, 0.0588, 0.1826]], "relaxed_in": "r²SCAN", "starting_structure": "a calculated one from the Alexandria database", "slab": {"atoms": 36, "thickness_A": 16.0, "surface_cell": {"a": 4.39, "b": 12.61, "gamma": 90.0}}}, "ground_state": {"method": "r²SCAN", "program": "dft", "energy_above_hull_meV_per_atom": 13, "magnetic_order": "none"}, "notes_on_the_results": {"notes": ["The face has states of its own at the Fermi level. Moments or a larger reconstruction could open a gap and lower the energy.", "HSE06 was run on a mesh that is coarse for a slab with no gap, so its band edges are less sure.", "The surface stress isn't converged with thickness: a thinner slab gives 0.6 N/m.", "The remaining notes are on the crystal's structure and ground state.", "In r²SCAN, a gap as narrow as this crystal's is often half the real one, or less."]}, "run_times": {"this_property": ["The learned potential PET-OMat, first guess at the structure, which DFT may not use (12 atoms): 8 s on 4 vCPUs (Intel Xeon).", "The learned potential PET-OMat, screening and relaxations of candidate slabs, 3 runs (at most 128 atoms): from 49 s (1 face) to 4.2 min (12 faces) on 16 vCPUs (AMD EPYC), summing to 6.3 min.", "r²SCAN relaxation in a fixed cell, 8 runs (cell with vacuum): from 14 s (12 atoms, 63 k-points, 2 steps) to 86 s (24 atoms, 63 k-points, 7 steps) on 16 vCPUs, summing to 6.0 min.", "r²SCAN single point, 11 runs: from 18 s (36 atoms, 8 k-points, cell with vacuum) to 62 s (24 atoms, 143 k-points, cell with vacuum) on 16 vCPUs, summing to 6.0 min.", "r²SCAN single point, 4 runs: from 18 s (12 atoms, 20 k-points, cell with vacuum) to 31 s (24 atoms, 10 k-points, cell with vacuum) on 4 vCPUs (Intel Xeon), summing to 1.7 min.", "HSE06 single point (12 atoms, 64 k-points): 18 s on 16 vCPUs (AMD EPYC).", "HSE06 single point with band energies, 2 runs (12 atoms, 64 k-points, bands at 4 k-points): 47 to 74 s each on 16 vCPUs (Intel Xeon).", "r²SCAN single point with band energies, 2 runs (12 atoms, bands at 1 k-point): 14 s (72 k-points) and 16 s (64 k-points) on 4 vCPUs.", "r²SCAN single point with band energies, 2 runs (cell with vacuum): 80 s (24 atoms, 143 k-points, bands at 33 k-points) and 86 s (60 atoms, 21 k-points, bands at 21 k-points) on 16 vCPUs (AMD EPYC).", "HSE06 single point, 3 runs (cell with vacuum): from 26 s (12 atoms, 20 k-points) to 2.2 min (36 atoms, 8 k-points) on 16 vCPUs (AMD EPYC), summing to 3.9 min.", "Together these used 7.4 vCPU-hours.", "These runs were for 3 cuts of its faces together."]}}